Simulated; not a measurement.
{"formula": "ScZrW4", "space_group": "F-43m", "property": "relaxed structure and formation energy", "method": {"name": "r²SCAN", "program": "our DFT code", "known_error": "On alloys and other crystals with few anions or none in our tests, it missed measured formation enthalpies by 0.05 eV per atom and volumes by 1.5% on average. Its competing phases and elements may have used any of our builds. Put on one zero, their energies agreed within 0.13 meV per atom in nine of ten, but about one magnetic run in fifty ended in another state."}, "notes": ["A learned potential took the relaxation's first steps, and DFT finished it. No distortion of lower symmetry was looked for, except any that an order of spins or orbitals brings, so the crystal may be unstable against one.", "The values with spin–orbit coupling rest on a further run, with no atom moved. All the others leave it out. In our tests on six compounds, our DFT code and VASP differed by 0.01 eV per atom on average in the coupling's effect on the formation energy.", "The hull is built from a list of measured and predicted phases of these elements, in the same method. Most of those were relaxed by a learned potential and then loosely by DFT, which in a few left the potential's cell as it was.", "In our tests the cohesive energies of 22 transition metals missed by 0.4 eV per atom on average, and a compound carries its elements' errors in proportion.", "The states at the Fermi level are averaged over about 0.1 eV.", "Our list of phases has no other structure of this formula, so none was compared."], "values": {"formation_energy_eV_per_atom": -0.03, "energy_above_hull_meV_per_atom": 37, "cohesive_energy_eV_per_atom": 6.96, "band_gap_eV": 0.0, "states_at_fermi_level_per_eV_per_atom": 0.61, "unenhanced_sommerfeld_coefficient_mJ_per_K2_per_mol_of_atoms": 1.45, "density_g_per_cm3": 13.11, "volume_Å3_per_atom": 18.4, "magnetic_order": "none", "formation_energy_with_spin_orbit_eV_per_atom": -0.018, "band_gap_with_spin_orbit_eV": 0.0, "states_at_fermi_level_with_spin_orbit_per_eV_per_atom": 0.57, "dimensions_of_bonding": 3, "is_polar": false, "nearest_neighbours_Å": {"W–W": 2.69, "Sc–W": 3.16, "Zr–W": 3.16}, "neighbours": {"Sc": "12 W at 3.16 Å and 4 Zr at 3.30 Å", "Zr": "12 W at 3.16 Å and 4 Sc at 3.30 Å", "W": "6 W (3 at 2.69 and 3 at 2.70 Å), 3 Sc at 3.16 Å and 3 Zr at 3.16 Å [icosahedron]"}, "lowest_mixture_of_other_formulas": [{"formula": "ZrW2", "space_group": "Fd-3m", "share_of_atoms": 0.5, "formation_energy_eV_per_atom": -0.135, "structure_is_from": "the Materials Project"}, {"formula": "W", "share_of_atoms": 0.333}, {"formula": "Sc", "share_of_atoms": 0.167}], "energy_above_that_mixture_meV_per_atom": 37}, "structure": {"cell": {"a": 7.615}, "sites": [["Sc", "4a", 0, 0, 0], ["Zr", "4c", 0.25, 0.25, 0.25], ["W", "16e", 0.6253, 0.6253, 0.6253]], "relaxed_in": "r²SCAN", "before_relaxation": {"source": "a calculated one from the Alexandria database", "space_group": "F-43m", "cell": {"a": 7.642}, "sites": [["Sc", "4a", 0, 0, 0], ["Zr", "4c", 0.25, 0.25, 0.25], ["W", "16e", 0.6253, 0.6253, 0.6253]]}}, "notes_on_the_results": {"notes": ["The formation energy is relative to hcp Sc (ferromagnetic in r²SCAN, unlike the real metal; the moments lower that metal by about 40 meV per Sc atom), ω-Zr (lower in r²SCAN than its usual form) and bcc W.", "No lower state came from starting with parallel or opposed spins."]}, "run_times": {"relaxation_and_ground_state": ["The learned potential PET-MAD, first guess at the structure, which DFT may not use (6 atoms): 10 s on 4 vCPUs (Intel Xeon).", "Our DFT code, r²SCAN single point, 9 runs: from 5 s (6 atoms, 432 k-points, light settings) to 31 s (12 atoms, 216 k-points, spin-polarised, light settings) on 4 vCPUs (AMD EPYC), summing to 90 s.", "Our DFT code, r²SCAN single point (12 atoms, 256 k-points, spin-polarised, light settings): 14 s on 16 vCPUs (AMD EPYC).", "Our DFT code, r²SCAN relaxation (6 atoms, 7×7×7 k-mesh, 4 steps): 9 s on 4 vCPUs (AMD EPYC).", "Our DFT code, r²SCAN single point with band energies (6 atoms, 432 k-points, bands at 72 k-points): 14 s on 4 vCPUs (AMD EPYC).", "Our DFT code, r²SCAN single point with density of states (6 atoms, 6×6×6 k-mesh, 12×12×12 k-mesh for the density of states): 13 s on 4 vCPUs (AMD EPYC).", "Our DFT code, r²SCAN+SOC single point with density of states (6 atoms, 6×6×6 k-mesh, 12×12×12 k-mesh for the density of states): 12 s on 16 vCPUs (AMD EPYC).", "Together these used 16 vCPU-minutes."]}}